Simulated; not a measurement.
{"formula": "NiSe", "space_group": "R3m", "property": "magnetocrystalline anisotropy and orbital moments", "method": {"name": "r²SCAN with spin–orbit coupling, in the projected form, by second variation, summed by tetrahedra, without the spins' canting", "program": "dft", "known_error": "On 20 ferromagnetic metals in our tests, given their measured structures and orders, it had the measured easy direction for 16 and the anisotropy constant within a factor of two for 10, but another order can reverse its sign. r²SCAN has no unique form for spins that can tilt. On 60 random magnets with small cells, in the DFT code but with smearing, older PAW data and coarser k-meshes, the spin–orbit part in its multicollinear form, which we trust less, differed from the projected form's by a median of 21%, and had the other sign for 6."}, "notes": ["The anisotropy is for 0 K, and includes the dipolar energy. We haven't tested the orbital moments against measurements.", "The remaining notes are on the crystal's structure and ground state.", "A real form can lie above another if it is made at high pressure or temperature. DFT can also misrank two forms, as r²SCAN puts rutile above anatase, and hcp Co above bcc.", "Without a U, r²SCAN can turn an insulating sulfide or selenide with moments into a metal, as r²SCAN did GaV₄S₈ in our tests, though most such metals had no gap in HSE06 either."], "caution": "The crystal's structure or ground state is in some doubt; see the notes after the results.", "values": {"anisotropy_constant_MJ_per_m3": -0.48, "anisotropy_energy_meV_per_magnetic_atom": -0.097, "easy_plane_at_right_angles_to": "c", "direction_is_clear_of_the_k_point_error": true, "orbital_moments_μB": {"spins along c": {"Ni": 0.029}, "spins along a": {"Ni": 0.037}}}, "structure": {"cell": {"a": 9.99, "c": 3.344}, "sites": [["Ni", "9b", 0.0849, 0.9151, 0], ["Se", "9b", 0.2204, 0.7796, 0.1456]], "relaxed_in": "r²SCAN", "starting_structure": "a calculated one from the Materials Project"}, "ground_state": {"method": "r²SCAN", "program": "dft", "energy_above_hull_meV_per_atom": 12, "magnetic_order": "antiferromagnetic"}, "notes_on_the_results": {"notes": ["In the calculated order, spins are parallel out to 2.54 Å, and opposed in all of the Ni–Ni pairs at 3.34 Å and in all at 3.95 Å. The real crystal's pattern can be another.", "Spin–orbit coupling is added to the collinear state by second variation. In r²SCAN the spin moments within atomic spheres are Ni ±0.60 μB.", "The spins lie in the plane at right angles to c. Along c they cost 0.097 meV per magnetic atom more, so K = −0.48 MJ/m³, to within about 0.01 from the k-points and how they are summed.", "In meV per magnetic atom, the energy along a less that along c is made of −0.094 from spin–orbit coupling in second variation with smearing, −0.001 from removing the smearing and −0.002 from the dipolar fields between the atoms (without a sample's shape). Half the change in each element's spin–orbit energy is Ni −0.051, Se −0.041. That splits what two elements cause together equally between them, and would add up to the first part if second order were exact.", "Orbital moments are means over a site's atoms, projected on orthogonalised (Löwdin) atomic orbitals, in second variation, and positive where parallel to the atom's spin.", "The dipolar part is summed over the spin density of the run without spin–orbit coupling. It leaves out each atom's field on itself, taking an atom to be all the points that lie nearest to it.", "In its projected form, r²SCAN sees the spin density only along the direction that is being tested, so a tilt of the spins away from that direction has no exchange field. Symmetry lets the spins cant when they lie along some of these directions. The projected form leaves out the energy of that canting, which can exceed the whole anisotropy, and reverse its sign.", "The finest k-mesh has 1,728 points. The directions' energies are summed on it by tetrahedra, which have no smearing but converge more slowly with the k-mesh. The density, the spin and orbital moments and the elements' shares have a Gaussian smearing of 0.1 eV. The PAW data and the cutoff, of 528 eV, are the defaults of the DFT code.", "The remaining notes are on the crystal's structure and ground state.", "The crystal lies 12 meV per atom above another structure of this formula, a measured one (COD 1538817) in space group P6_3/mmc.", "DFT often gives a metal weak moments that the real one lacks, so this one's may not be real."]}, "run_times": {"this_property": ["r²SCAN single point (12 atoms, 6×6×6 k-mesh, spin-polarised): 73 s on 4 vCPUs (Intel Xeon).", "NumPy and SciPy, dipolar sum over the spin density: 10 s on 4 vCPUs (Intel Xeon).", "r²SCAN single point with force-theorem magnetic anisotropy, continued from the converged state (12 atoms, 6×6×6 k-mesh, 12×12×12 k-mesh for the non-self-consistent bands, spin-polarised): 15 min on 4 vCPUs (Intel Xeon).", "Together these used 64 vCPU-minutes."]}}